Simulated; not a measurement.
{"formula": "YMgAu6", "space_group": "C2/m", "property": "Mössbauer parameters", "of": {"nucleus": "197Au"}, "method": {"name": "r²SCAN", "program": "dft", "known_error": "Those of linear gold(I) were 11 to 38% too small, and those of square-planar gold(III) up to 1.9 mm/s off, most of all where the measured one is near zero."}, "notes": ["Spin–orbit coupling is left out, which can move the gradients at and beside Au. In our tests it moved some heavy elements' by next to nothing, and Bi's in Bi₂Se₃ by over half.", "The line was fitted to shifts from −1.47 to +2.45 mm/s, so one outside that range may be further off."], "values": {"sites": {"Au1": {"isomer_shift_mm_per_s": null, "quadrupole_splitting_mm_per_s": 0.22, "Vzz_1e21_V_per_m2": 1.97, "asymmetry": 0.56, "Vzz_axis": "along a"}, "Au2": {"isomer_shift_mm_per_s": null, "quadrupole_splitting_mm_per_s": 0.38, "Vzz_1e21_V_per_m2": 3.55, "asymmetry": 0.16, "Vzz_axis": "at 73° to its shortest bond (to Mg)"}, "Au3": {"isomer_shift_mm_per_s": null, "quadrupole_splitting_mm_per_s": -1.01, "Vzz_1e21_V_per_m2": -9.51, "asymmetry": 0.12, "Vzz_axis": "at 47° to its shortest bond (to Au)"}}}, "structure": {"cell": {"a": 9.163, "b": 4.29, "c": 8.556, "beta": 117.6}, "sites": [["Y", "2a", 0, 0, 0], ["Mg", "2c", 0, 0, 0.5], ["Au", "4i", 0.2459, 0, 0.8601], ["Au", "4i", 0.2497, 0, 0.384], ["Au", "4i", 0.4945, 0, 0.2539]], "relaxed_in": "r²SCAN", "starting_structure": "a calculated one from the Alexandria database"}, "ground_state": {"method": "r²SCAN", "program": "dft", "energy_above_hull_meV_per_atom": 38, "magnetic_order": "none"}, "notes_on_the_results": {"notes": ["The parameters are for atoms at rest. Velocities are for the γ ray of 77.3 keV. The splitting has the sign of eQVzz, for the ground level's tabulated quadrupole moment Q of +547 mb (Stone, IAEA, INDC(NDS)-0833, 2021). A site's number counts its element's sites in the structure's order.", "At Au1 the isomer shift comes out as +3.16 mm/s.", "At Au2 the isomer shift comes out as +1.90 mm/s.", "At Au3 the isomer shift comes out as +1.86 mm/s.", "By Löwdin's projections in the DFT code, Au1's d orbitals hold 9.70 electrons, and dxy + dx²−y² − (dxz + dyz)/2 − dz² is +0.03, with z along the axis of Vzz; Au2's d orbitals hold 9.77 electrons, and dxy + dx²−y² − (dxz + dyz)/2 − dz² is +0.02, with z along the axis of Vzz; Au3's d orbitals hold 9.74 electrons, and dxy + dx²−y² − (dxz + dyz)/2 − dz² is −0.01, with z along the axis of Vzz. These counts move charge from anions to cations, so they compare only between sites with like neighbours, and to about 0.03 electron. A positive imbalance makes Vzz more positive, but uneven p orbitals, which aren't counted, often outweigh it.", "The isomer shift is against a source in Pt, from the density at the nucleus by a straight line that is fitted to the measured shifts of 12 sites. It misses those by nearly a fifth of their range, so the shift isn't given as a value."]}, "run_times": {"this_property": ["r²SCAN single point with electric field gradients (8 atoms, 2,880 k-points): 56 s on 16 vCPUs (Intel Xeon).", "r²SCAN single point with electric field gradients on a coarser k-mesh as a check (8 atoms, 1,200 k-points): 4.0 min on 4 vCPUs (Intel Xeon).", "r²SCAN single point (8 atoms, 576 k-points): 14 s on 16 vCPUs (AMD EPYC).", "Together these used 34 vCPU-minutes."]}}